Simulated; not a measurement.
{"formula": "TiAgZn2", "space_group": "Fm-3m", "property": "plasma frequency and Fermi velocity", "method": {"name": "r²SCAN", "program": "The DFT code and BoltzTraP2 26.3.1", "known_error": "In our tests on 28 metals, its plasma frequencies missed the measured ones by 13% in the median and were mostly too high, most of all in the magnets Fe and FeSn, at 1.7 and 2.6 times the measured."}, "notes": ["BoltzTraP2 interpolated the bands from 169 irreducible k-points. The sums over the Fermi surface are at 300 K, without spin–orbit coupling, averaged over magnetic domains. The plasma frequency is Drude's, unscreened. All electrons are taken to have one mean free path λ, which isn't calculated. Correlations that make electrons heavier are left out.", "These are the figures of the magnetic order that is given, and can change much with that order."], "caution": "The crystal's structure or ground state is in some doubt; see the notes after the results.", "values": {"plasma_frequency_eV": 2.77, "rms_fermi_velocity_1e5_m_per_s": 3.42, "resistivity_times_mean_free_path_1e-16_ohm_m2": 23.9}, "structure": {"cell": {"a": 6.249}, "sites": [["Ti", "4a", 0, 0, 0], ["Ag", "4b", 0.5, 0.5, 0.5], ["Zn", "8c", 0.25, 0.25, 0.25]], "relaxed_in": "r²SCAN", "starting_structure": "a calculated one from the Alexandria database"}, "ground_state": {"method": "r²SCAN", "program": "dft", "energy_above_hull_meV_per_atom": 136, "magnetic_order": "antiferromagnetic"}, "notes_on_the_results": {"notes": ["On their own k-mesh, these sums have 0.38 states per eV and atom at the Fermi level.", "The remaining notes are on the crystal's structure and ground state.", "Only some starts reach its moments, and DFT often gives such a metal moments that the real one lacks, so this one's may not be real."]}, "run_times": {"this_property": ["r²SCAN single point with band energies, 3 runs (8 atoms, 864 k-points, spin-polarised): from 12 s (bands at 169 k-points) to 17 s (bands at 88 k-points) on 16 vCPUs, summing to 43 s.", "BoltzTraP2, band interpolation and Boltzmann transport, 2 runs (8 atoms, 12 bands): 4 s (88 irreducible k-points) and 4 s (169 irreducible k-points) on 4 vCPUs (Intel Xeon).", "Together these used 12 vCPU-minutes."]}}